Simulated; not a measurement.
{"material": "amorphous SiO₂/largely crystalline HfO₂ with an oxide layer of 75% Ga and 25% Y", "family": "dipole layers between amorphous silica and largely crystalline hafnia", "design": {"dopant": "Ga", "codopant": "Y", "share": 25}, "added_cations_1e14_per_cm2": {"Ga": 5.44, "Y": 1.81}, "method": "Learned potentials made this structure. NEP89 quenched the two films, and PET-MAD relaxed them, and then, with every mass set to 25 u, melted the middle of the stack at 5000 K, held it at 3200 K for 4.5 ps, cooled it to 1400 K in 9 ps and then to 100 K, and relaxed it. r²SCAN at 500 eV (PAW, Γ point, dipole correction) then relaxed it for up to 12 steps, towards 0.12 eV/Å. Atoms tagged 0 stayed where the potentials put them, and those tagged 2 moved as one body. The undoped stacks' and crystalline oxides' values were calculated beforehand in the DFT code, with the same PAW files. A threshold shift is the vacuum step of a blank, which is the same stack with a layer of HfO₂, less this stack's.", "check_against_measurements": "This method missed its check: for six elements, differences between mean shifts were 0.32 V off, where 0.25 was allowed and predicting no change gives 0.44. That supports a large change's direction, and not its size. The other quantities are unchecked. No measured shift was compared for Ga. Measured with Y alone, in other stacks: −0.14 V for 0.1 nm of its oxide, and −0.22 V for 0.7 nm (Zheng et al., IEEE Transactions on Electron Devices, 2022).", "limits": "There is no silicon channel, gate metal or fixed charge, and the layer was put at the interface by hand. The potentials have no explicit long-range electrostatics. PET-MAD's energies favour large dipoles more than r²SCAN's do, so it probably exaggerates differences between layers. The slab's free faces can set its gap. The melt's height is fixed by an assumed volume for each oxide, which the added thickness mostly repeats.", "note": "This is one small glass. Its step scatters from glass to glass by 0.6 to 1.2 V, depending on the layer, so only the mean of many is a prediction. A state's shares are as the DFT code divides it among the atoms, and another division would give other shares.", "zero_of_the_shifts": "The blank only adds HfO₂ to HfO₂, which should shift nothing, yet its vacuum step lies 0.26 ± 0.05 V from that of the stack with no layer, for an unknown cause. So the zero of these shifts is unsure by about that much, and those from the blank were mostly more negative than the measured ones. This layer's mean shift is negative from the blank and positive from the stack with no layer, so the calculation doesn't show which way it moves a threshold.", "threshold_shift_of_all_cells_V": {"mean": -0.03, "standard_error": 0.063, "cells": 128, "mean_from_the_stack_with_no_layer": 0.234}, "r2SCAN": {"vacuum_step_hafnia_less_silica_eV": -0.984, "slab_gap_eV": 4.187, "highest_filled_state_shares": {"Si": 0.0, "O": 0.95, "Hf": 0.05, "Ga": 0.0, "Y": 0.0}, "lowest_empty_state_shares": {"Si": 0.1, "O": 0.61, "Hf": 0.07, "Ga": 0.2, "Y": 0.02}, "threshold_shift_V": -0.991, "largest_force_left_eV_per_angstrom": 0.068, "dopants": {"Ga": {"effective_coordination_number": 4.18, "oxygen_bond_angstrom": 1.875, "share_of_its_oxygens_on_Si": 0.59, "share_of_its_oxygens_on_Hf": 0.36}, "Y": {"effective_coordination_number": 5.54, "oxygen_bond_angstrom": 2.264, "share_of_its_oxygens_on_Si": 0.67, "share_of_its_oxygens_on_Hf": 0.67}}, "Si_O_Si_bridges": 39, "oxygens_on_one_Si": 18, "O_O_bonds": 0}, "structure_from_the_learned_potentials": {"cell_angstrom": [10.5, 10.5, 29.0], "elements": "Si Si O O O Si O Si Si O O Si O O Si O O O O O O Si O O Si Si Si Si O O O Si O O O O Si O Si O O O O O Si O O O Si O O Si O Si O O Si O O O Si O Si O O O O O Si O Si O O O O Hf O Hf O Hf O O Hf O Hf Hf O O Hf O O O Hf O Hf O Hf O O O Hf O Hf O Hf Hf O Hf O O O O O O O O O O O O Hf O O O O Hf Hf O O Hf O O O Hf Hf Hf O Hf O O Hf O O O Ga Ga O Ga O O O Y O Ga O O O O Y Ga Ga O O O", "tags": "01101100010001111011011010111101100111011111110010010011101000001100010021211111222212222112121221111122111221211121212122121212122221222111221111111111111111111111", "positions_angstrom": [[5.265, 9.789, 6.444], [7.509, 5.824, 9.47], [0.054, 2.566, 14.651], [4.364, 3.748, 6.848], [8.572, 5.346, 10.612], [4.082, 1.996, 16.205], [2.082, 4.79, 7.499], [4.171, 7.804, 8.457], [0.012, 1.104, 7.17], [1.768, 8.768, 11.53], [4.382, 6.175, 8.176], [0.307, 8.926, 6.179], [2.952, 1.602, 7.653], [0.121, 0.156, 11.488], [9.536, 0.07, 12.662], [8.876, 1.576, 12.56], [4.055, 9.689, 13.239], [5.263, 8.869, 7.821], [10.318, 3.571, 11.505], [6.636, 9.038, 14.292], [6.665, 4.502, 8.969], [5.457, 7.722, 11.026], [1.824, 2.94, 9.372], [0.81, 10.486, 6.282], [6.751, 9.721, 12.858], [8.231, 9.89, 6.416], [0.061, 4.069, 15.407], [5.226, 6.29, 13.836], [6.428, 0.852, 12.992], [9.885, 7.813, 12.894], [0.596, 0.721, 8.669], [3.732, 0.785, 13.403], [2.489, 2.204, 16.418], [3.448, 6.298, 5.808], [4.139, 8.991, 5.517], [8.271, 9.689, 12.296], [1.729, 10.379, 11.528], [6.92, 2.578, 10.956], [2.056, 1.378, 8.987], [0.611, 6.002, 11.193], [9.449, 8.188, 9.965], [5.098, 6.841, 12.327], [6.53, 6.903, 10.154], [7.649, 3.368, 13.456], [10.104, 4.822, 10.539], [2.157, 0.719, 12.898], [1.498, 8.148, 5.388], [10.365, 4.466, 8.975], [7.294, 2.107, 12.45], [6.758, 9.815, 5.757], [2.825, 8.132, 7.598], [5.908, 3.384, 9.925], [8.307, 6.558, 8.268], [2.994, 7.885, 5.991], [4.18, 7.977, 10.054], [2.567, 0.536, 10.278], [4.124, 3.828, 12.444], [8.932, 0.849, 6.807], [10.376, 4.935, 13.971], [9.318, 9.075, 5.49], [3.603, 5.219, 7.068], [0.397, 2.699, 7.06], [4.455, 2.186, 7.455], [5.073, 0.924, 6.618], [4.806, 4.033, 10.955], [1.37, 4.466, 16.172], [5.297, 2.321, 8.854], [10.45, 8.149, 7.597], [1.056, 3.74, 8.169], [5.018, 4.653, 13.611], [9.045, 8.014, 8.427], [8.076, 9.159, 7.849], [2.034, 5.654, 23.552], [7.073, 4.733, 17.821], [9.03, 5.654, 23.549], [9.086, 8.681, 18.046], [6.7, 7.777, 17.388], [3.707, 5.829, 19.48], [5.205, 3.179, 16.075], [7.358, 0.67, 19.415], [9.023, 2.845, 23.608], [2.029, 0.404, 23.558], [0.281, 1.696, 23.186], [0.285, 0.442, 21.603], [8.98, 3.359, 18.29], [9.037, 9.533, 22.089], [9.035, 0.405, 23.56], [0.28, 3.168, 21.8], [3.782, 6.944, 23.185], [2.64, 4.393, 12.558], [0.378, 7.429, 17.932], [5.532, 8.094, 23.612], [7.148, 5.948, 19.488], [5.528, 0.404, 23.545], [0.057, 8.232, 14.605], [7.29, 0.437, 21.602], [2.033, 4.282, 22.081], [8.81, 4.58, 19.957], [1.999, 4.575, 19.922], [2.154, 1.798, 19.264], [5.571, 3.231, 18.373], [5.639, 9.763, 19.8], [9.027, 4.279, 22.083], [7.268, 5.69, 21.602], [0.212, 6.097, 19.54], [3.884, 0.587, 19.45], [4.08, 0.969, 14.975], [5.525, 4.284, 22.085], [2.034, 2.846, 23.609], [8.805, 7.113, 19.347], [2.032, 8.096, 23.611], [7.794, 10.138, 17.787], [1.994, 9.814, 19.924], [7.31, 2.223, 17.955], [7.286, 8.414, 21.8], [9.11, 1.847, 19.714], [5.527, 5.652, 23.563], [9.188, 9.766, 19.899], [3.77, 0.435, 21.597], [0.131, 4.615, 18.287], [5.533, 9.525, 22.081], [5.525, 2.844, 23.609], [2.01, 7.1, 19.865], [3.783, 8.41, 21.792], [3.639, 7.174, 17.941], [3.777, 1.695, 23.178], [1.83, 3.507, 18.019], [3.779, 3.158, 21.784], [5.48, 7.038, 19.691], [7.281, 6.943, 23.187], [0.285, 8.414, 21.79], [0.286, 5.691, 21.598], [7.275, 3.164, 21.79], [0.323, 0.735, 19.422], [0.285, 6.948, 23.18], [2.034, 9.532, 22.083], [3.786, 5.687, 21.601], [2.085, 8.448, 18.355], [5.558, 1.822, 19.846], [3.776, 9.634, 18.02], [7.278, 1.698, 23.181], [9.037, 8.094, 23.612], [3.749, 4.268, 18.1], [5.534, 4.542, 19.966], [5.216, 8.393, 18.384], [3.098, 8.417, 14.248], [4.234, 2.218, 12.74], [7.142, 7.905, 15.6], [5.998, 9.129, 11.558], [9.093, 4.064, 16.156], [4.538, 1.511, 17.681], [6.982, 4.235, 15.436], [1.707, 7.101, 13.916], [1.363, 5.598, 12.93], [9.011, 8.041, 15.926], [1.788, 9.212, 15.369], [6.675, 6.28, 14.669], [10.118, 10.255, 14.162], [0.852, 0.809, 15.875], [9.658, 3.259, 13.131], [0.159, 7.88, 11.233], [4.286, 7.155, 14.792], [0.374, 9.979, 17.753], [0.112, 2.121, 17.669]]}, "structure_after_r2SCAN": {"cell_angstrom": [10.5, 10.5, 29.0], "elements": "Si Si O O O Si O Si Si O O Si O O Si O O O O O O Si O O Si Si Si Si O O O Si O O O O Si O Si O O O O O Si O O O Si O O Si O Si O O Si O O O Si O Si O O O O O Si O Si O O O O Hf O Hf O Hf O O Hf O Hf Hf O O Hf O O O Hf O Hf O Hf O O O Hf O Hf O Hf Hf O Hf O O O O O O O O O O O O Hf O O O O Hf Hf O O Hf O O O Hf Hf Hf O Hf O O Hf O O O Ga Ga O Ga O O O Y O Ga O O O O Y Ga Ga O O O", "tags": "01101100010001111011011010111101100111011111110010010011101000001100010021211111222212222112121221111122111221211121212122121212122221222111221111111111111111111111", "positions_angstrom": [[5.265, 9.789, 6.444], [7.499, 5.829, 9.463], [0.054, 2.616, 14.494], [4.364, 3.748, 6.848], [8.557, 5.361, 10.613], [4.065, 2.051, 15.974], [2.082, 4.79, 7.499], [4.171, 7.804, 8.457], [0.012, 1.104, 7.17], [1.766, 8.737, 11.457], [4.382, 6.175, 8.176], [0.307, 8.926, 6.179], [2.952, 1.602, 7.653], [0.096, 0.091, 11.424], [9.522, 0.022, 12.608], [8.874, 1.529, 12.482], [4.0, 9.666, 13.092], [5.263, 8.869, 7.821], [10.31, 3.529, 11.4], [6.498, 9.078, 14.23], [6.665, 4.502, 8.969], [5.437, 7.742, 10.978], [1.828, 2.939, 9.368], [0.81, 10.486, 6.282], [6.709, 9.731, 12.801], [8.231, 9.89, 6.416], [0.045, 4.134, 15.212], [5.199, 6.287, 13.739], [6.406, 0.86, 12.903], [9.909, 7.805, 12.866], [0.596, 0.721, 8.669], [3.696, 0.756, 13.297], [2.487, 2.33, 16.134], [3.448, 6.298, 5.808], [4.139, 8.991, 5.517], [8.248, 9.635, 12.318], [1.708, 10.342, 11.483], [6.949, 2.551, 10.87], [2.056, 1.378, 8.987], [0.608, 6.001, 11.129], [9.418, 8.206, 9.964], [5.031, 6.857, 12.25], [6.506, 6.914, 10.111], [7.662, 3.366, 13.318], [10.087, 4.831, 10.515], [2.1, 0.698, 12.862], [1.498, 8.148, 5.388], [10.365, 4.466, 8.975], [7.31, 2.077, 12.357], [6.758, 9.815, 5.757], [2.825, 8.132, 7.598], [5.918, 3.382, 9.901], [8.307, 6.558, 8.268], [2.994, 7.885, 5.991], [4.143, 8.002, 10.04], [2.573, 0.53, 10.268], [4.097, 3.816, 12.374], [8.932, 0.849, 6.807], [10.329, 4.979, 13.783], [9.318, 9.075, 5.49], [3.603, 5.219, 7.068], [0.397, 2.699, 7.06], [4.455, 2.186, 7.455], [5.073, 0.924, 6.618], [4.81, 4.025, 10.909], [1.362, 4.588, 15.927], [5.297, 2.321, 8.854], [10.45, 8.149, 7.597], [1.056, 3.74, 8.169], [5.004, 4.655, 13.51], [9.045, 8.014, 8.427], [8.076, 9.159, 7.849], [1.984, 5.784, 23.24], [7.02, 4.843, 17.527], [8.98, 5.784, 23.236], [9.026, 8.801, 17.807], [6.684, 7.777, 17.257], [3.666, 5.952, 19.174], [5.184, 3.212, 15.816], [7.297, 0.791, 19.118], [8.973, 2.975, 23.296], [1.979, 0.534, 23.246], [0.231, 1.826, 22.874], [0.235, 0.572, 21.29], [8.946, 3.464, 18.036], [8.986, 9.663, 21.776], [8.985, 0.536, 23.248], [0.23, 3.299, 21.488], [3.732, 7.074, 22.872], [2.62, 4.388, 12.468], [0.316, 7.526, 17.571], [5.481, 8.224, 23.299], [7.088, 6.106, 19.165], [5.477, 0.534, 23.232], [0.076, 8.209, 14.582], [7.24, 0.567, 21.29], [1.983, 4.412, 21.769], [8.739, 4.715, 19.646], [1.972, 4.693, 19.626], [2.118, 1.904, 18.983], [5.528, 3.341, 18.117], [5.595, 9.881, 19.522], [8.977, 4.41, 21.77], [7.218, 5.82, 21.29], [0.163, 6.227, 19.231], [3.829, 0.685, 19.171], [4.071, 0.899, 14.861], [5.475, 4.414, 21.773], [1.984, 2.976, 23.297], [8.786, 7.24, 19.103], [1.982, 8.226, 23.298], [7.683, 10.211, 17.507], [1.934, 9.913, 19.587], [7.268, 2.339, 17.666], [7.236, 8.545, 21.487], [9.068, 1.957, 19.429], [5.477, 5.782, 23.251], [9.131, 9.897, 19.606], [3.72, 0.565, 21.285], [0.102, 4.71, 18.028], [5.482, 9.656, 21.769], [5.474, 2.974, 23.297], [1.959, 7.216, 19.494], [3.733, 8.541, 21.479], [3.624, 7.277, 17.624], [3.727, 1.825, 22.866], [1.812, 3.615, 17.763], [3.729, 3.288, 21.471], [5.404, 7.166, 19.472], [7.231, 7.074, 22.874], [0.235, 8.545, 21.477], [0.236, 5.822, 21.285], [7.224, 3.294, 21.478], [0.284, 0.848, 19.136], [0.235, 7.078, 22.868], [1.983, 9.662, 21.771], [3.736, 5.818, 21.288], [2.043, 8.554, 17.966], [5.514, 1.943, 19.587], [3.756, 9.736, 17.736], [7.227, 1.828, 22.868], [8.987, 8.224, 23.3], [3.723, 4.378, 17.809], [5.502, 4.68, 19.661], [5.166, 8.497, 18.147], [3.112, 8.402, 14.189], [4.177, 2.203, 12.657], [7.085, 7.906, 15.458], [6.0, 9.148, 11.476], [9.078, 4.135, 15.939], [4.497, 1.605, 17.455], [6.964, 4.263, 15.258], [1.733, 7.107, 13.834], [1.376, 5.615, 12.853], [8.927, 8.071, 15.741], [1.832, 9.164, 15.384], [6.681, 6.302, 14.49], [10.159, 10.23, 14.085], [0.886, 0.877, 15.666], [9.623, 3.262, 13.004], [0.149, 7.865, 11.199], [4.294, 7.138, 14.734], [0.281, 10.088, 17.468], [0.102, 2.227, 17.402]]}, "run_times": ["melt and quench of 2 cells with the learned potential PET-MAD, 64 runs (164 atoms): 2,656 to 9,174 s each on 4 vCPUs (AMD EPYC, Intel Xeon).", "r²SCAN relaxation, 128 runs (164 atoms): 116 to 869 s each on 16 vCPUs (AMD EPYC, Intel Xeon).", "HSE06 single point, 4 runs (164 atoms): 796 to 1,583 s each on 16 vCPUs (Intel Xeon)."]}